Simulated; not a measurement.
{"formula": "RbBi3S5", "space_group": "Pnma", "property": "refractive index and optical absorption", "method": {"name": "r²SCAN+rVV10 by independent particles, moved to HSE06's gap, without excitons, local fields, phonons or spin–orbit coupling", "program": "dft", "known_error": "In our tests on 54 crystals with direct gaps over 1.2 eV, it missed the refractive index measured below the gap by 3% on average, while Abbe numbers were about a quarter too high, and absorption near the edge was often only half the measured."}, "notes": ["If p, d or f levels of Bi form a band edge, spin–orbit coupling mixes them, which can brighten a weak or forbidden transition, though not one that parity forbids, and can shrink the spread between polarisations.", "The onsets share the error of HSE06's gap. In our tests on 56 compounds of Tl, Pb or Bi, HSE06 without spin–orbit coupling missed the measured gap by 0.5 eV on average, and was usually too wide.", "The remaining notes are on the crystal's structure and ground state.", "Without spin–orbit coupling, the gap in r²SCAN+rVV10 of a compound of Pb, Bi or Po can be far wider than the real one, as it is in PbTe and Bi₂Te₃.", "With spin–orbit coupling a gap in r²SCAN+rVV10 is usually too narrow, so it needn't be nearer the real one than the gap without."], "caution": "Some of these results are doubtful; see the notes after them.", "values": {"refractive_index_at_long_wavelengths": 3.04, "electronic_permittivity": 9.23, "refractive_index_at_589_nm": 3.57, "refractive_index_at_589_nm_by_polarisation": {"along a": 3.51, "along b": 3.65, "along c": 3.53}, "birefringence_at_long_wavelengths": 0.154, "birefringence_at_589_nm": 0.139, "abbe_number": null, "onset_of_direct_absorption_at_1_per_μm_eV": 2.21, "onset_above_band_gap_eV": 0.21, "onset_of_direct_absorption_at_10_per_μm_eV": 2.6, "direct_absorption_at_589_nm_per_μm": 0.2, "efficiency_of_an_ideal_solar_cell_0.5_μm_thick_by_direct_absorption_percent": 16.6}, "structure": {"cell": {"a": 11.758, "b": 4.063, "c": 21.107}, "sites": [["Rb", "4c", 0.0036, 0.25, 0.1083], ["Bi", "4c", 0.1317, 0.25, 0.6434], ["Bi", "4c", 0.1492, 0.25, 0.307], ["Bi", "4c", 0.324, 0.25, 0.9739], ["S", "4c", 0.0148, 0.25, 0.4191], ["S", "4c", 0.2151, 0.25, 0.8663], ["S", "4c", 0.2418, 0.25, 0.1875], ["S", "4c", 0.2996, 0.25, 0.5257], ["S", "4c", 0.4902, 0.25, 0.759]], "relaxed_in": "r²SCAN+rVV10", "starting_structure": "a calculated one from the Materials Cloud three-dimensional crystals database, as copied in the data set Massive Atomic Diversity"}, "ground_state": {"method": "r²SCAN+rVV10", "program": "dft", "energy_above_hull_meV_per_atom": 0, "magnetic_order": "none"}, "notes_on_the_results": {"notes": ["Every transition is moved up by 0.33 eV, which makes the least direct gap 2.04 eV, as in HSE06. The band gap in HSE06 is 2.00 eV, and without phonons nothing is absorbed between the two.", "The transition across r²SCAN+rVV10's least direct gap, at Γ, is weak: its Kane energy 2|p|²/m is 0.20 eV, as a mean over polarisations (0.00 along a, 0.00 along b and 0.59 along c). The first transition at that point whose mean Kane energy is 1 eV or more lies 0.70 eV higher.", "Some polarisation reaches 1 per μm at 2.18 eV, and at 2.52 eV all of them do, a spread of 0.34 eV. By axis, it is first reached at 2.18 eV along a, 2.52 eV along b and 2.18 eV along c.", "Up to 9 eV, the mean ε₂, smoothed by 0.1 eV, has a peak of 22 at 3.9 eV.", "Light of 589 nm lies above the direct gap, so the index there is the real part of a complex one, which we haven't tested and which can change fast with the wavelength. The mean index rises by 0.7107 from 656 to 486 nm, for an Abbe number of 3.6, which doesn't count, since the crystal absorbs at or near those wavelengths.", "Sunlight (AM1.5G) offers 14.5 mA/cm² above the band gap of 2.00 eV, of which a film 500 nm thick on a mirror, with no reflection at its front, absorbs 10.6. With only the radiative loss of a perfect absorber with that gap, a film's efficiency would be 16.6%.", "Spin–orbit coupling, which is left out, narrows the least direct gap by 0.37 eV, and may move the onsets by as much. The absorption at 589 nm could then be much stronger. A solar cell's efficiency could be far from this one.", "The remaining notes are on the crystal's structure and ground state.", "The ground state's band edges weren't searched for again with spin–orbit coupling, so its gap with that may be too wide."]}, "run_times": {"this_property": ["HSE06 single point with band energies (36 atoms, 6 k-points, bands at 9 k-points): 54 s on 32 vCPUs (AMD EPYC).", "r²SCAN+rVV10 single point with independent-particle optics (36 atoms, 20 k-points, 10-point k-mesh for the optics, 346 bands, k·p interpolation between the k-points): 84 s on 16 vCPUs (AMD EPYC).", "r²SCAN+rVV10 single point with independent-particle optics (36 atoms, 20 k-points, 1 k-point for the optics, 65 empty bands): 55 s on 16 vCPUs (AMD EPYC).", "Together these used 66 vCPU-minutes."]}}